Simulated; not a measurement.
{"formula": "Mo3Fe3N", "space_group": "Fd-3m", "property": "magnetic ground state among collinear orders", "method": {"name": "r²SCAN", "program": "dft", "known_error": "On metals of V to Ni other than oxides and halides in our tests, it told rightly whether a magnet has a net moment or is an antiferromagnet in 82 of 96, made strong magnets' net moments 14% too large on average, and gave moments to 13 of 22 that have no magnetic order. Its competing phases and elements may have used one too. Put on one zero, their energies agreed within 0.13 meV per atom in nine of ten, but about one magnetic run in fifty ended in another state."}, "notes": ["The moments are spins alone, and a site's is that within a sphere whose radius is about 0.4 of its atom's shortest bond.", "A label such as Fe1 counts that element's sites, in the structure's order.", "Moments that are too large can reverse the polarisation's sign, as they do in iron.", "In our tests r²SCAN made most magnetic metals' net moments too large, a few by over half. A weak moment can be several times too large, and even a large one may not be real.", "r²SCAN puts the magnetic metals Cr, Fe and Co too low in energy beside many of their compounds, so this crystal's energy above the hull may be too high."], "caution": "Some of these results are doubtful; see the notes after them.", "values": {"magnetic_order": "ferromagnetic", "kind_of_order_is_decided_in_this_method": true, "net_moment_μB_per_formula_unit": 8.45, "magnetisation_T": 1.14, "site_moments_μB": {"Mo": 0.07, "Fe1": 2.66, "Fe2": 2.81, "N": 0.04}, "spin_polarisation_at_fermi_level_percent": -3, "list_of_orders": [{"order": "parallel spins", "energy_meV_per_magnetic_atom": 0}, {"order": "spins opposed in half of the Fe1–Fe2 pairs at 2.41 Å, 2/3 of the Fe1–Fe1 pairs at 3.94 Å and none of the Fe2–Fe2 pairs at 4.06 Å", "energy_meV_per_magnetic_atom": 87}, {"order": "spins opposed in half of the Fe1–Fe2 pairs at 2.41 Å, 2/3 of the Fe1–Fe1 pairs at 3.94 Å and all of the Fe2–Fe2 pairs at 4.06 Å", "energy_meV_per_magnetic_atom": 99}, {"order": "spins opposed in all of the Fe1–Fe2 pairs at 2.41 Å, none of the Fe1–Fe1 pairs at 3.94 Å and none of the Fe2–Fe2 pairs at 4.06 Å", "energy_meV_per_magnetic_atom": 163}]}, "structure": {"origin_choice": 2, "cell": {"a": 11.154}, "sites": [["Mo", "48f", 0.4318, 0.125, 0.125], ["Fe", "16c", 0, 0, 0], ["Fe", "32e", 0.2069, 0.2069, 0.2069], ["N", "16d", 0.5, 0.5, 0.5]], "relaxed_in": "r²SCAN", "starting_structure": "a calculated one from the Materials Project"}, "ground_state": {"method": "r²SCAN", "program": "dft", "energy_above_hull_meV_per_atom": 26}, "notes_on_the_results": {"notes": ["By their coarse meshes of k-points, the list's energies can be several meV off.", "The polarisation is averaged over about 0.1 eV, and is negative since it favours the minority spin.", "This is the lowest state found from 11 collinear starts. The list's distances and energies, per Fe, are from rougher runs with fewer k-points, on the structure relaxed from parallel spins. With the two compared states relaxed and with the full k-points, the best other state lies 74 meV per Fe higher. The list leaves out further states, from +102 up."]}}